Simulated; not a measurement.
{"formula": "LiTlHPO3", "space_group": "C2", "property": "point defect", "of": {"defect": "C on O's site", "site": ["O", "4c", 0.1362, 0.1904, 0.268]}, "method": {"name": "HSE06 supercell at one k-point, with the atoms held where r²SCAN+rVV10 left them after a search in PBEsol, and corrected for its size", "program": "VASP 6.6.1, with our DFT code for the band gap and the permittivities, and pydefect 0.10.1 for the correction"}, "notes": ["Charges from +4 to −4 were calculated, in a supercell of 84 atoms whose images lie 10.6 Å apart. There, at one mean-value k-point, away from Γ, VASP relaxed 31 defect structures with PBEsol, and then, with r²SCAN+rVV10, the best at each charge that the defect held. A relaxation stops, often at its first step in the second functional, once it is predicted to gain under 4 meV more in the first or 8 meV in the second, and that gain is counted. One that runs out of steps may have up to 50 meV left. The size correction (after Kumagai and Oba) uses a static permittivity of 9.6 to 13.7 by axis. Of three sites it is on the one that is lowest at a charge of −2, by 0.17 and 0.32 eV in PBEsol. Its other charges were started only there, and on another site its levels may differ.", "Only the nearest neighbours are listed, so longer bonds may be left out.", "The remaining notes are on the crystal's structure and ground state.", "The gap in r²SCAN+rVV10 is typically 20 to 30% too narrow, by our tests.", "With spin–orbit coupling a gap in r²SCAN+rVV10 is usually too narrow, so it needn't be nearer the real one than the gap without."], "caution": "Some of these results are doubtful; see the notes after them.", "structure": {"cell": {"a": 14.194, "b": 5.006, "c": 5.317, "beta": 90.73}, "sites": [["Li", "4c", 0.2483, 0, 0.1843], ["Tl", "4c", 0.0891, 0.0319, 0.7497], ["H", "4c", 0.0568, 0.6013, 0.2177], ["P", "4c", 0.1429, 0.4919, 0.3083], ["O", "4c", 0.1362, 0.1904, 0.268], ["O", "4c", 0.1494, 0.5633, 0.5871], ["O", "4c", 0.2202, 0.6218, 0.1512]], "relaxed_in": "r²SCAN+rVV10", "starting_structure": "a measured one from the Crystallography Open Database"}, "values": {"host_band_gap_eV": 5.14, "stable_charges": [4, 3, 2, 1, 0, -1, -2], "transition_levels": [{"charges": "+4/+3", "above_valence_band_eV": 0.08, "below_conduction_band_eV": 5.06}, {"charges": "+3/+2", "above_valence_band_eV": 0.83, "below_conduction_band_eV": 4.31}, {"charges": "+2/+1", "above_valence_band_eV": 1.54, "below_conduction_band_eV": 3.6}, {"charges": "+1/0", "above_valence_band_eV": 1.99, "below_conduction_band_eV": 3.15}, {"charges": "0/-1", "above_valence_band_eV": 2.41, "below_conduction_band_eV": 2.73}, {"charges": "-1/-2", "above_valence_band_eV": 3.37, "below_conduction_band_eV": 1.77}]}, "ground_state": {"method": "r²SCAN+rVV10", "program": "our DFT code", "energy_above_hull_meV_per_atom": 1, "magnetic_order": "none"}, "notes_on_the_results": {"notes": ["VASP then ran HSE06 on nine of the defect's structures and on the perfect cell, with the atoms held. Those are the states that were stable in r²SCAN or might become so, and the hybrid hasn't tested any other charge. The valence-band top is the perfect cell's highest level, moved by r²SCAN's step from its k-point to the true top, and the gap of 5.1 eV is HSE06's by our DFT code. These values leave out spin–orbit coupling, which narrows the ground state's gap by 0.39 eV.", "As the Fermi level rises through the gap, the defect's charge goes from +4 to +3, then +2, then +1, then 0, then −1, then −2. (+4/+3) lies 0.08 eV above the valence-band top and 5.06 eV below the conduction-band bottom. (+3/+2) lies 0.83 eV above the valence-band top and 4.31 eV below the conduction-band bottom. (+2/+1) lies 1.54 eV above the valence-band top and 3.60 eV below the conduction-band bottom. (+1/0) lies 1.99 eV above the valence-band top and 3.15 eV below the conduction-band bottom. (0/−1) lies 2.41 eV above the valence-band top and 2.73 eV below the conduction-band bottom. (−1/−2) lies 3.37 eV above the valence-band top and 1.77 eV below the conduction-band bottom.", "Counting from the valence-band top, the study from r²SCAN+rVV10's energies, in the same gap, has (+3/+2) at 0.69 eV; (+2/+1) at 1.42 eV; (+1/0) at 1.99 eV; (0/−1) at 2.28 eV; (−1/−2) at 3.34 eV.", "At a charge of −2, it has 1 P at 1.68 Å, where O had 1 P at 1.53 Å, and lies 0.5 Å off the site. At a charge of −1, with one unpaired electron and 51% of the atoms' spin on one C, it has 1 P at 1.71 Å, where O had 1 P at 1.53 Å, and lies 0.4 Å off the site. At a charge of 0, it has 1 P at 1.75 Å, where O had 1 P at 1.53 Å, and lies 0.5 Å off the site. At a charge of +1, with one unpaired electron and 60% of the atoms' spin on one C, it has 1 P at 1.82 Å, where O had 1 P at 1.53 Å, and lies 0.9 Å off the site. At a charge of +2, it has 1 P at 1.83 Å, where O had 1 P at 1.53 Å, and lies 1.0 Å off the site.", "At a charge of −4 at least one starting structure didn't settle, or rearranged the whole cell, and is left out. That near the valence-band top, and at so high a charge, (+4/+3) may not lie in the gap at all, given the error of the correction for the cell's size. Not every starting structure settled in the search for a distortion that traps a hole at a charge of −4, so a lower state at a charge of −3 may have been missed.", "In the study in r²SCAN, the last hole at a charge of +4 and +3 is bound hardly more deeply, if at all, than one that traps itself in the perfect crystal, which gains 0.78 eV with its self-interaction avoided. So it may belong or pass to the host, and those charges may not be stable. In such a compound of Tl, HSE06's gap may be too wide as well as too narrow, and the levels' depths err with it."], "on_the_method": {"known_error": "Only two deep acceptors' levels were checked, which were 0.06 and 0.13 eV deeper than measured."}}, "run_times": {"this_property": ["Our DFT code, r²SCAN single point, 2 runs (14 atoms): 11 s (60 k-points) and 19 s (192 k-points) on 4 vCPUs (AMD EPYC).", "Our DFT code, r²SCAN single point with band energies, 2 runs (14 atoms, 60 k-points): 8 s (bands at 68 k-points) and 11 s (bands at 110 k-points) on 16 vCPUs (AMD EPYC).", "Our DFT code, HSE06 single point with band energies (14 atoms, 36 k-points, bands at 7 k-points): 58 s on 16 vCPUs (Intel Xeon).", "Our DFT code, r²SCAN single point with band energies (14 atoms, 100 k-points, bands at 4 k-points): 15 s on 4 vCPUs (Intel Xeon).", "Our DFT code, r²SCAN DFPT Γ-point phonons, permittivity and Born charges with their ground state (14 atoms, 60 k-points, further k-points of its own for the field's response): 39 s on 16 vCPUs (Intel Xeon).", "pydefect, finite-size charge corrections, 44 runs: 2 to 4 s each on 4 vCPUs, summing to 1.7 min.", "Its runs, timed or not, include those on the perfect crystal, and the semilocal search for the defect's structures."]}}